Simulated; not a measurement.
{"formula": "FePd3", "space_group": "Pm-3m", "property": "vacancy", "of": {"defect": "Pd vacancy", "charge": 0}, "method": {"name": "r²SCAN supercell, relaxed in a fixed cell", "program": "dft", "known_error": "In 25 pure metals the vacancy's energy was 0.3 eV from the measured one on average and up to 1.1 eV off; no alloy or metallic compound was checked, and of magnetic compounds only two oxides, whose O vacancies were 0.3 and 0.9 eV too high."}, "notes": ["It is in a ferromagnetic supercell of 48 atoms that repeats every 9.5 Å.", "In the compound the chemical potential of Pd is at most its element's, and wherever it is lower, the vacancy costs less by as much.", "The remaining notes are on the crystal's structure and ground state.", "r²SCAN puts the magnetic metals Cr, Fe and Co too low in energy beside many of their compounds, so one that has been made can seem unstable, most of all where that element is among its competing phases.", "r²SCAN can give a metal moments that are too large, or that the real one lacks, and can choose the wrong order."], "values": {"formation_energy_with_its_atom_put_in_its_element_eV": 1.51, "the_same_with_no_atom_moved_eV": 1.68, "element_as": "fcc Pd (space group Fm-3m, ferromagnetic in r²SCAN, unlike the real metal; the moments lower it by about 10 meV per atom)", "change_of_net_moment_muB": -0.6}, "structure": {"cell": {"a": 3.861}, "sites": [["Fe", "1a", 0, 0, 0], ["Pd", "3c", 0, 0.5, 0.5]], "relaxed_in": "r²SCAN", "starting_structure": "a calculated one from the Materials Project"}, "ground_state": {"method": "r²SCAN", "program": "dft", "energy_above_hull_meV_per_atom": 2, "magnetic_order": "ferromagnetic"}, "notes_on_the_results": {"notes": ["Relaxing moves the nearest atoms: 4 Fe by under 0.01 Å on average; 8 Pd by 0.09 Å inwards on average.", "A learned potential (PET-OMat) gave DFT its first guess, and found no other low minimum by pushing the atoms around this vacancy."]}, "run_times": {"this_property": ["The learned potential PET-OMat, relaxations of a supercell with a vacancy (47 atoms, 1 defect position): 23 s on 16 vCPUs (AMD EPYC).", "r²SCAN relaxation in a fixed cell, 2 runs (3×3×3 k-mesh, spin-polarised, 4 steps): 93 s (48 atoms) and 1.8 min (47 atoms) on 16 vCPUs (AMD EPYC).", "r²SCAN single point, 2 runs (4 atoms, spin-polarised): 5 s (324 k-points) and 23 s (2,592 k-points) on 4 vCPUs (AMD EPYC).", "r²SCAN single point, 2 runs (47 atoms, spin-polarised): 73 s (3×3×3 k-mesh) and 5.8 min (6×6×6 k-mesh) on 16 vCPUs (AMD EPYC).", "Together these used 2.9 vCPU-hours.", "Its runs, timed or not, include those on the perfect crystal, but not any shared ones behind its element's energy."]}}